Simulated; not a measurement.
{"series": "The resistance of the (30-34) twin boundary in WC type conductors", "what_changes": "the conductor, and with it any crystal structure and the boundary's lowest form, such as which element lies on its plane", "about": "These values are gathered from the members' own records, and the series may have further members that aren't given here. A pair of members is compared in the methods that have both. The methods disagree on it if two put it in opposite orders, each by more than any stated margin, and it's otherwise too close to tell if one is within that margin. Signs are counted likewise. A percentage is null where the mean size is within the margin. Agreement between methods doesn't show that they're right.", "quantities": [{"quantity": "the specific resistance at 300 K, in fΩ m²", "methods_and_checks": [{"for": ["MoP (WC type)", "TaN (WC type)"], "about": "Landauer transmission from plane-wave DFT, in r²SCAN, PBEsol and LAK (the meta-GGA of Lebeda, Aschebrock and Kümmel), across one flat, ordered boundary that r²SCAN relaxed from potentials' proposals. The resistance leaves out the perfect crystals' ballistic one. We found no usable measurement of the resistance of a boundary or fault in such a compound. On elemental metals' clean boundaries this method missed its lab check, as in earlier studies, since real polycrystals resisted up to several times as much."}, {"for": ["WC (WC type)"], "about": "Landauer transmission from plane-wave DFT, in r²SCAN, PBEsol, LAK (the meta-GGA of Lebeda, Aschebrock and Kümmel) and PBEsol+SOC (with spin–orbit coupling), across one flat, ordered boundary that r²SCAN relaxed from potentials' proposals. The resistance leaves out the perfect crystals' ballistic one. We found no usable measurement of the resistance of a boundary or fault in such a compound. On elemental metals' clean boundaries this method missed its lab check, as in earlier studies, since real polycrystals resisted up to several times as much."}], "members": [{"member": "MoP (WC type)", "r²SCAN": 2.3, "PBEsol": 2.12, "LAK": 2.49}, {"member": "TaN (WC type)", "note": "Few or none of the search's random starts led straight to this form, so a lower one may well exist. In r²SCAN, PBEsol and LAK: a crystal has few channels. ", "r²SCAN": 117.0, "PBEsol": 106.0, "LAK": 152.0}, {"member": "WC (WC type)", "note": "Few or none of the search's random starts led straight to this form, so a lower one may well exist.", "r²SCAN": 6.83, "PBEsol": 5.9, "LAK": 8.11, "PBEsol+SOC": 6.57}], "agreement": {"margin": 0.02, "all methods": {"on_each_member's_sign": {"agree": 3, "disagree": 0}, "on_each_pair's_order": {"agree": 3, "disagree": 0}}, "PBEsol against r²SCAN": {"on_each_member's_sign": {"agree": 3, "disagree": 0}, "on_each_pair's_order": {"agree": 3, "disagree": 0}, "mean_difference": -4.04, "mean_absolute_difference_as_percent_of_the_mean_size": 9.6, "mean_absolute_difference_in_changes_between_members_as_percent_of_their_mean_size": 9.4}, "LAK against r²SCAN": {"on_each_member's_sign": {"agree": 3, "disagree": 0}, "on_each_pair's_order": {"agree": 3, "disagree": 0}, "mean_difference": 12.2, "mean_absolute_difference_as_percent_of_the_mean_size": 28.9, "mean_absolute_difference_in_changes_between_members_as_percent_of_their_mean_size": 30.3}}}]}